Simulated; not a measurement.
{"formula": "UOI3", "space_group": "C2/m", "property": "electric field gradients and quadrupole couplings", "method": {"name": "r²SCAN+rVV10", "program": "dft", "known_error": "In our tests on 74 crystals, none a known magnet or with a U, 83 quadrupole couplings lay typically 10% from the measured ones, but small ones can be far off, and in four salts with nearly degenerate d orbitals Fe's Mössbauer splittings were mostly 1.6 to 3 times too large."}, "notes": ["The gradients are for atoms at rest. Vzz is the tensor's principal value of largest size. A coupling is the size of eQVzz/h, for the isotope's tabulated quadrupole moment Q (Stone, IAEA, INDC(NDS)-0833, 2021). A site's number counts its element's sites in the structure's order.", "Spin–orbit coupling is left out, which can move the gradients at and beside U and I. In our tests it moved some heavy elements' by next to nothing, and Bi's in Bi₂Se₃ by over half.", "The remaining notes are on the crystal's structure and ground state.", "A partly filled 5f shell has several states in r²SCAN, and a calculation can end in one that is up to 0.1 eV per atom above the lowest, with another gap and another ranking of the magnetic orders.", "The ground state's moments on uranium are the spins alone, without the orbital moments that spin–orbit coupling brings. The real moments on uranium, and their order, may be quite different, or they may vanish.", "r²SCAN puts the filled 5f levels of uranium too high and the empty ones too low, so the real gap may be much wider than r²SCAN's, as it was by 1.5 to 2 eV in our tests of three dioxides.", "With spin–orbit coupling a gap in r²SCAN+rVV10 is usually too narrow, so it needn't be nearer the real one than the gap without.", "r²SCAN+rVV10 can choose the wrong magnetic order, or give one to a crystal that really has none."], "caution": "Some of these results are doubtful; see the notes after them.", "structure": {"cell": {"a": 18.677, "b": 4.055, "c": 10.291, "beta": 118.83}, "sites": [["U", "4i", 0.1978, 0, 0.3279], ["O", "4i", 0.2751, 0, 0.5814], ["I", "4i", 0.0425, 0, 0.3251], ["I", "4i", 0.3382, 0, 0.2823], ["I", "4i", 0.3809, 0, 0.9379]], "relaxed_in": "r²SCAN+rVV10", "starting_structure": "a guess, made by putting other elements into another crystal's structure, and relaxing or resizing it with learned potentials"}, "values": {"sites": {"U": {"Vzz_1e21_V_per_m2": null}, "O": {"Vzz_1e21_V_per_m2": 0.64, "asymmetry": 0.92, "isotope": "17O", "quadrupole_coupling_size_MHz": 0.396, "highest_NQR_line_MHz": 0.106}, "I1": {"Vzz_1e21_V_per_m2": 19.7, "asymmetry": 0.4, "Vzz_axis": "towards a neighbouring U", "isotope": "127I", "quadrupole_coupling_size_MHz": 327, "highest_NQR_line_MHz": 95.3}, "I2": {"Vzz_1e21_V_per_m2": 19.8, "asymmetry": 0.36, "Vzz_axis": "towards a neighbouring U", "isotope": "127I", "quadrupole_coupling_size_MHz": 329, "highest_NQR_line_MHz": 96.3}, "I3": {"Vzz_1e21_V_per_m2": -21.1, "asymmetry": 0.21, "isotope": "127I", "quadrupole_coupling_size_MHz": 350, "highest_NQR_line_MHz": 104}}}, "ground_state": {"method": "r²SCAN+rVV10", "program": "dft", "energy_above_hull_meV_per_atom": 0, "magnetic_order": "antiferromagnetic"}, "notes_on_the_results": {"notes": ["In 10²¹ V/m², Vzz comes out as −31.2 (asymmetry 0.26) at U. That isn't given as a value, since the f shell may be partly filled, and this calculation can't be relied on for which of its orbitals are filled.", "By Löwdin's projections, I1's p orbital along the axis of Vzz holds 1.59 electrons, and the two across it 1.77 each on average; I2's p orbital along the axis of Vzz holds 1.58 electrons, and the two across it 1.76 each on average; I3's p orbital along the axis of Vzz holds 1.80 electrons, and the two across it 1.64 each on average. These counts move charge from anions to cations, so they compare only between sites with like neighbours, and to about 0.03 electron. In our tests an imbalance of under 0.2 electron followed the gradient poorly.", "The gradients are those of the magnetic state, whose order, uneven filling of the orbitals or slight distortion can give a site a gradient or an asymmetry that the structure's symmetry forbids. Where it makes a site's atoms differ, the largest is given. Vzz runs from +17.8 to +19.7 at I1, from +17.9 to +19.8 at I2, from −21.1 to −20.3 at I3, from −31.2 to −28.3 at U and from −0.62 to +0.64 at O. An NQR line leaves out the hyperfine field of that order, which would split it.", "Where the asymmetry is near 1, Vzz's sign and axis say little.", "The remaining notes are on the crystal's structure and ground state.", "A distortion to a lower symmetry shifts atoms by up to 0.09 Å, which is averaged out in the structure that is given.", "The ground state's band edges weren't searched for again with spin–orbit coupling, so its gap with that may be too wide."]}, "run_times": {"this_property": ["r²SCAN+rVV10 single point with electric field gradients (40 atoms, 36 k-points, spin-polarised): 34 min on 32 vCPUs (Intel Xeon).", "r²SCAN+rVV10 single point (40 atoms, 36 k-points, spin-polarised): 26 min on 32 vCPUs (Intel Xeon).", "Together these used 32 vCPU-hours."]}}